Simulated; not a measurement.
{"formula": "PtO2", "space_group": "R-3m", "property": "spin–orbit splittings at the band edges", "method": {"name": "r²SCAN with spin–orbit coupling", "program": "dft", "known_error": "In our tests on 11 semiconductors with no atom heavier than tellurium, r²SCAN's split-off energies were typically 5% under the measured ones (in Carrier and Wei, arXiv:cond-mat/0403409), while its gaps are usually too narrow, and its spin splittings have had only one test against measurement (Sakano et al., arXiv:1205.3005)."}, "notes": ["The bands, and so the gap, were made self-consistent with spin–orbit coupling, with no atom moved.", "The crystal has an inversion, which with time reversal keeps every level twofold, so no band's spins are split.", "Coordinates of k are in the reciprocal axes of the conventional cell.", "The remaining notes are on the crystal's structure and ground state.", "In our tests on compounds of Rh, Ir, Pd, Pt or Au with oxygen or a halogen, the gap in r²SCAN+rVV10 was typically 30 to 50% narrower than HSE06's, which may itself be too wide."], "structure": {"cell": {"a": 3.116, "c": 12.64}, "sites": [["Pt", "3a", 0, 0, 0], ["O", "6c", 0, 0, 0.2592]], "relaxed_in": "r²SCAN+rVV10", "starting_structure": "a calculated one from the Alexandria database"}, "values": {"r²SCAN_gap_without_the_coupling_eV": 1.62, "r²SCAN_gap_with_the_coupling_eV": 1.65, "valence_top_at": "near k = (0.09, 0, 0.03)", "conduction_bottom_at": "near k = (0.33, 0, 0.99)", "valence_spin_splitting_meV": 0, "valence_spin_splitting_coefficient_α_eV_Å": 0, "conduction_spin_splitting_meV": 0, "conduction_spin_splitting_coefficient_α_eV_Å": 0}, "measured": ["Measured on PtO2 (P-3m1): band gap 1.8 eV (nanostructure, quoted from Jin et al.).", "Measured on PtO2 (P-3m1): band gap 1.3 eV (film, optical)."], "ground_state": {"method": "r²SCAN+rVV10", "program": "dft", "energy_above_hull_meV_per_atom": 78, "magnetic_order": "none"}, "notes_on_the_results": {"notes": ["Without the coupling, neither edge is a threefold level that lies clear of the other bands, so no split-off energy is given.", "The remaining notes are on the crystal's structure and ground state.", "The crystal's relaxation began in space group P-1 with 3 atoms in the primitive cell, and ended within 0.03 Å of the higher symmetry of space group R-3m.", "The crystal lies 78 meV per atom above another structure of this formula, a measured one (COD 1530633) in space group Pnnm."]}, "run_times": {"this_property": ["r²SCAN single point, 2 runs (3 atoms): 6 s (256 k-points) and 11 s (1,152 k-points) on 4 vCPUs (Intel Xeon).", "r²SCAN single point with band energies, 3 runs (3 atoms, 256 k-points): from 6 s (bands at 81 k-points) to 9 s (bands at 449 k-points) on 4 vCPUs (Intel Xeon), summing to 23 s.", "r²SCAN+SOC single point with band energies (3 atoms, 256 k-points, with a search for the band edges over many further k-points): 21 s on 4 vCPUs (Intel Xeon).", "Together these used 4.1 vCPU-minutes."]}}